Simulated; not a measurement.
{"material": "amorphous Si₇₁B₂₁Y₈ oxynitride with 64% N", "family": "silicate glasses and oxynitrides", "design": {"base": "Si", "second": "B", "second_percent": 21, "third": "Y", "third_percent": 8, "fourth": null, "fourth_percent": 0, "nitrogen": 64}, "nominal_atomic_percent": {"B": 8.73, "N": 37.39, "O": 21.03, "Si": 29.52, "Y": 3.33}, "method": "One cell of this glass, which learned potentials quenched from the melt and DFT then relaxed. One cell's values scatter about the glass's. Springs kept the hot anions from pairing. So fast a quench leaves more disorder than a real glass has, and the composition may really crystallise or unmix. VASP then calculated the cells in r²SCAN+rVV10 at one k-point, without spin. A cell counts as relaxed if no force is over 0.15 eV/Å. A learned potential proposes how the ions follow a strain or a field, and directions in which it slides are pinned. That can leave one cell's modulus a fifth too high. The moduli are Voigt's averages, an upper bound. Neighbours are counted within 1.32 times the cation's usual distance to its three nearest anions, and their means are over the cations. The mean bond length averages each kind of bond's median. The formation energy is from the elements' crystals and molecules, whose runs had their own cutoff and k-meshes, with no correction. The electrons' responses are plain r²SCAN's. The spectrum is of independent electrons on a finer mesh, with the empty bands raised by HSE06's shift. Tauc's line is fitted where α is 30,000 to 200,000 per cm, and no gap is given where it ends well below the cells' lowest transitions. The index is at 633 nm, from ε∞ in a finite field, with that spectrum's dispersion.", "check_against_measurements": {"summary": "Against measurements on dense films and bulk glasses of oxides and oxynitrides, this method's mean error, and its root-mean-square error in a change, were: density 1% low and 5% (45 cases); Young's modulus 18% low and 21% (29 cases); index 1% high and 3% (34 cases); dielectric constant κ 3% low and 37% (76 cases); Tauc gap 13% low and 23% (31 cases, and 1 with no value). Over amorphous materials of all sorts, they were 1% high and 2% for 50 bond lengths, and 1% high and 13% for 53 coordination numbers. No formation energy or thermal conductivity was compared.", "properties": {"density": {"bar": "met", "least_change_taken_as_resolved": "12%"}, "Young's modulus": {"bar": "missed, with an error in a change of 21% (23% among films), against a bar of 11% and 64% for predicting no change", "least_change_taken_as_resolved": "26%"}, "refractive index": {"bar": "missed, with an error in a change of 4.1% among films, against a bar of 3.5% and 19% for predicting no change", "least_change_taken_as_resolved": "7%"}, "dielectric constant κ": {"bar": "missed, with an error in a change of 37% (45% among films), against a bar of 15% and 90% for predicting no change", "least_change_taken_as_resolved": "57%"}, "Tauc gap": {"bar": "missed, with an error in a change of 23%, against a bar of 9% and 39% for predicting no change", "least_change_taken_as_resolved": "26%"}, "mean bond length": {"bar": "missed, with an error in a change of 2.7% among films, against a bar of 2% and 22% for predicting no change", "least_change_taken_as_resolved": "4%"}, "mean coordination number": {"bar": "missed, with an error in a change of 13% (15% among films), against a bar of 10% and 69% for predicting no change", "least_change_taken_as_resolved": "17%"}}}, "caution": "Some of these results are doubtful; see the notes after them.", "atoms_in_the_cell": {"B": 9, "N": 37, "O": 22, "Si": 29, "Y": 4}, "density_g_per_cm3": 2.898, "youngs_modulus_gpa": 136.743, "mean_coordination": 3.952, "mean_bond_length_angstrom": 1.774, "formation_energy_ev_per_atom": -1.727, "static_dielectric_constant": 7.421, "refractive_index": 1.856, "tauc_gap_ev": 4.877, "bulk_modulus_gpa": 97.034, "shear_modulus_gpa": 54.043, "electronic_dielectric_constant": 3.358, "hse06_gap_between_levels_at_gamma_ev": 4.817, "failures": [], "structure_from_the_learned_potential": {"cubic_cell_side_angstrom": 10.712, "positions_angstrom": {"B": [[1.637, 9.209, 10.105], [8.473, 1.239, 4.59], [1.987, 6.881, 9.412], [0.216, 10.683, 4.876], [9.834, 10.655, 6.47], [7.565, 4.595, 8.765], [2.465, 0.286, 1.057], [9.033, 2.322, 2.147], [7.194, 5.313, 2.576]], "N": [[1.2, 5.242, 1.255], [1.518, 1.394, 8.274], [1.543, 2.695, 5.641], [1.937, 3.231, 3.032], [7.738, 7.347, 0.327], [8.772, 2.205, 3.521], [7.386, 10.525, 9.999], [8.309, 5.363, 3.279], [7.519, 5.93, 8.612], [3.261, 5.72, 3.175], [5.19, 2.137, 9.918], [2.055, 7.843, 10.591], [9.151, 10.363, 7.684], [1.091, 9.422, 8.715], [6.109, 0.186, 7.988], [1.618, 7.822, 2.699], [2.734, 1.592, 0.453], [4.341, 3.014, 4.568], [1.027, 5.958, 4.983], [4.858, 10.643, 5.43], [7.051, 1.075, 5.11], [5.326, 2.57, 7.067], [4.908, 10.39, 0.27], [0.398, 4.291, 7.483], [7.562, 8.313, 8.158], [1.538, 10.431, 0.123], [9.867, 6.449, 7.422], [5.943, 5.045, 2.153], [7.432, 3.308, 8.802], [2.931, 8.504, 4.65], [3.084, 6.37, 8.723], [7.575, 6.685, 5.847], [6.653, 4.142, 5.157], [5.964, 10.465, 2.774], [9.528, 0.44, 5.125], [0.557, 10.419, 6.26], [3.052, 10.459, 2.278]], "O": [[9.81, 4.746, 10.029], [5.586, 6.863, 4.144], [4.746, 7.391, 1.743], [4.821, 1.941, 1.868], [10.255, 7.297, 1.259], [9.957, 0.437, 10.053], [5.537, 7.692, 9.824], [2.823, 3.639, 8.04], [8.839, 9.626, 1.305], [0.885, 10.343, 3.756], [9.691, 8.589, 9.792], [8.414, 1.585, 1.164], [3.642, 4.092, 0.88], [6.984, 9.01, 4.773], [4.956, 4.583, 8.956], [0.664, 2.796, 10.397], [9.392, 4.704, 5.515], [0.756, 6.357, 9.413], [3.119, 9.888, 7.138], [9.88, 3.397, 1.714], [4.346, 5.09, 6.475], [5.047, 8.109, 6.335]], "Si": [[10.705, 5.496, 6.229], [6.219, 10.406, 4.405], [1.135, 7.085, 1.242], [3.934, 9.246, 5.889], [4.109, 2.529, 0.501], [4.664, 0.246, 1.857], [1.449, 1.388, 10.027], [10.195, 9.874, 8.986], [8.659, 0.238, 0.315], [4.873, 6.222, 2.866], [5.765, 3.12, 8.651], [2.534, 4.51, 2.145], [10.486, 5.364, 8.653], [2.702, 2.888, 4.482], [5.749, 0.48, 9.764], [5.166, 3.795, 5.834], [5.776, 1.007, 6.498], [9.147, 8.159, 0.537], [7.55, 10.011, 8.303], [8.247, 6.936, 7.374], [7.89, 5.22, 4.958], [1.525, 2.948, 7.323], [2.164, 9.354, 3.307], [7.062, 7.325, 9.503], [3.668, 5.016, 7.954], [1.683, 10.501, 7.527], [0.052, 4.071, 0.462], [2.161, 6.886, 4.089], [6.272, 7.665, 5.353]], "Y": [[6.283, 8.827, 1.162], [4.301, 6.222, 10.605], [6.317, 2.783, 3.398], [10.599, 3.827, 3.845]]}}, "structure_relaxed_by_dft": {"cubic_cell_side_angstrom": 10.7, "positions_angstrom": {"B": [[1.646, 9.197, 10.108], [8.478, 1.247, 4.6], [1.977, 6.883, 9.384], [0.221, 10.661, 4.879], [9.821, 10.628, 6.471], [7.582, 4.579, 8.798], [2.448, 0.3, 1.083], [9.006, 2.299, 2.15], [7.214, 5.313, 2.543]], "N": [[1.158, 5.23, 1.293], [1.52, 1.381, 8.276], [1.578, 2.663, 5.662], [1.921, 3.223, 3.024], [7.719, 7.313, 0.345], [8.775, 2.214, 3.527], [7.367, 10.498, 9.992], [8.328, 5.349, 3.266], [7.542, 5.915, 8.603], [3.269, 5.709, 3.167], [5.151, 2.14, 9.889], [2.056, 7.824, 10.579], [9.143, 10.346, 7.689], [1.094, 9.392, 8.713], [6.104, 0.195, 7.979], [1.644, 7.815, 2.697], [2.709, 1.604, 0.467], [4.335, 3.011, 4.535], [1.021, 5.935, 4.94], [4.859, 10.628, 5.426], [7.049, 1.085, 5.124], [5.321, 2.579, 7.05], [4.898, 10.4, 0.276], [0.404, 4.276, 7.475], [7.56, 8.293, 8.146], [1.543, 10.412, 0.137], [9.884, 6.446, 7.401], [5.95, 5.017, 2.162], [7.401, 3.3, 8.853], [2.935, 8.494, 4.662], [3.072, 6.401, 8.666], [7.58, 6.678, 5.831], [6.641, 4.144, 5.141], [5.98, 10.499, 2.767], [9.516, 0.419, 5.12], [0.558, 10.376, 6.261], [3.053, 10.472, 2.3]], "O": [[9.764, 4.74, 10.0], [5.587, 6.865, 4.126], [4.758, 7.379, 1.727], [4.803, 1.964, 1.852], [10.245, 7.292, 1.292], [9.947, 0.407, 10.062], [5.543, 7.714, 9.806], [2.818, 3.641, 8.074], [8.815, 9.593, 1.317], [0.892, 10.324, 3.753], [9.678, 8.551, 9.798], [8.378, 1.544, 1.187], [3.623, 4.115, 0.859], [6.976, 9.006, 4.765], [4.949, 4.609, 8.936], [0.646, 2.799, 10.369], [9.392, 4.684, 5.492], [0.77, 6.301, 9.439], [3.135, 9.882, 7.152], [9.812, 3.395, 1.662], [4.309, 5.078, 6.442], [5.054, 8.093, 6.338]], "Si": [[0.007, 5.473, 6.214], [6.224, 10.411, 4.4], [1.136, 7.075, 1.249], [3.942, 9.235, 5.897], [4.081, 2.543, 0.484], [4.661, 0.269, 1.863], [1.436, 1.383, 10.025], [10.185, 9.833, 8.983], [8.64, 0.216, 0.323], [4.882, 6.205, 2.852], [5.74, 3.129, 8.637], [2.528, 4.502, 2.146], [10.478, 5.356, 8.634], [2.689, 2.881, 4.476], [5.736, 0.485, 9.748], [5.149, 3.793, 5.808], [5.774, 1.016, 6.486], [9.128, 8.123, 0.552], [7.539, 9.994, 8.291], [8.257, 6.926, 7.359], [7.886, 5.212, 4.945], [1.536, 2.933, 7.331], [2.173, 9.349, 3.313], [7.067, 7.307, 9.494], [3.651, 5.026, 7.931], [1.682, 10.475, 7.523], [0.026, 4.069, 0.444], [2.182, 6.879, 4.083], [6.275, 7.654, 5.345]], "Y": [[6.276, 8.835, 1.157], [4.292, 6.249, 10.564], [6.304, 2.782, 3.363], [10.548, 3.974, 3.726]]}}, "notes_on_the_results": {"known_limit": "Over the 6 cells of amorphous Si₇₁B₂₁Y₈ oxynitride with 64% N, 6 of the 53 B atoms have only two neighbours. The learned potential's fast quench often leaves such atoms, so boron's coordination here, and the properties that depend on it, needn't be a real glass's."}, "run_times": ["melt and quench on the learned potential PET-MAD-S 1.6 (with VASP's single points, to correct its pressure), 6 runs (101 atoms): 7,053 to 9,040 s each on 4 vCPUs (AMD EPYC).", "r²SCAN+rVV10 relaxation in VASP, 6 runs (101 atoms): 235 to 444 s each on 16 vCPUs (AMD EPYC, Intel Xeon).", "r²SCAN response to a field in VASP, 4 runs (101 atoms): 1,202 to 1,887 s each on 16 vCPUs (AMD EPYC).", "r²SCAN+rVV10 force constants in VASP, 4 runs (101 atoms): 441 to 699 s each on 16 vCPUs (AMD EPYC, Intel Xeon).", "r²SCAN+rVV10 elastic constants in VASP, 6 runs (101 atoms): 547 to 1,086 s each on 16 vCPUs (AMD EPYC, Intel Xeon).", "HSE06 levels in VASP, 4 runs (101 atoms): 126 to 168 s each on 16 vCPUs (AMD EPYC).", "r²SCAN optical spectrum in VASP, 4 runs (101 atoms): 433 to 760 s each on 16 vCPUs (AMD EPYC, Intel Xeon)."]}